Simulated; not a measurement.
{"formula": "Ga2TeSe4", "space_group": "I4/m", "property": "Seebeck coefficient against doping and temperature", "of": {"carriers": "holes"}, "method": {"name": "Boltzmann equation at a constant relaxation time, on r²SCAN's bands with spin–orbit coupling and without rVV10", "program": "The DFT code and BoltzTraP2 26.3.1", "known_error": "In our only tests with gaps over 1 eV in r²SCAN, on three oxides and TiCoSb, whose gaps reach 2.2 eV, it fell short of all 14 measured coefficients, typically by a third."}, "notes": ["BoltzTraP2 interpolated the bands from 397 k-points that symmetry leaves distinct, and misses further points near the edges by about 1 meV.", "Each mass is that of one parabolic band with as many holes and the same conductivity or Seebeck coefficient.", "The values without an axis are for grains of all orientations side by side.", "While one sign of carrier conducts, the coefficient depends on how the relaxation time changes with energy, and not on its length. The second set of values has scattering in proportion to the density of states, which in doped crystals missed measurements by more, nearly always falling short, and sometimes had the wrong sign.", "Doping only moves the Fermi level in the static crystal's bands, which is crude at 10²¹ per cm³. Phonon drag and polarons are left out, and whether the crystal can be so doped or so heated isn't calculated.", "The remaining notes are on the crystal's structure and ground state.", "The gap in r²SCAN+rVV10 is typically 20 to 30% too narrow, by our tests."], "caution": "Some of these results are doubtful; see the notes after them.", "values": {"net_doping_per_cm3": [1e+18, 1e+19, 1e+20, 1e+21], "seebeck_coefficient_microvolt_per_K": {"300 K": [571, 374, 187, 73], "600 K": [682, 484, 291, 136], "900 K": [749, 551, 355, 177]}, "seebeck_coefficient_with_scattering_by_density_of_states_microvolt_per_K": {"300 K": [515, 319, 136, 9], "600 K": [603, 406, 212, 48], "900 K": [664, 466, 270, 94]}, "seebeck_coefficient_by_axis_microvolt_per_K": {"a": {"300 K": [582, 385, 198, 87], "600 K": [702, 504, 312, 154], "900 K": [769, 571, 375, 193]}, "c": {"300 K": [560, 363, 175, 51], "600 K": [654, 456, 262, 102], "900 K": [714, 516, 320, 140]}}, "conductivity_over_relaxation_time_1e18_per_ohm_m_s": {"300 K": [0.025, 0.25, 2.5, 20], "600 K": [0.022, 0.22, 2.1, 18], "900 K": [0.018, 0.18, 1.7, 15]}, "conductivity_over_relaxation_time_by_axis_1e18_per_ohm_m_s": {"a": {"300 K": [0.019, 0.19, 2.0, 19], "600 K": [0.019, 0.19, 1.9, 18], "900 K": [0.017, 0.17, 1.7, 16]}, "c": {"300 K": [0.038, 0.37, 3.5, 23], "600 K": [0.028, 0.28, 2.6, 18], "900 K": [0.019, 0.19, 1.9, 14]}}, "undoped_seebeck_coefficient_microvolt_per_K": {"900 K": -446}, "undoped_seebeck_coefficient_with_scattering_by_density_of_states_microvolt_per_K": {"900 K": -588}, "undoped_seebeck_coefficient_by_axis_microvolt_per_K": {"a": {"900 K": -540}, "c": {"900 K": -192}}, "undoped_conductivity_over_relaxation_time_1e18_per_ohm_m_s": {"900 K": 0.00026}, "undoped_conductivity_over_relaxation_time_by_axis_1e18_per_ohm_m_s": {"a": {"900 K": 0.00029}, "c": {"900 K": 0.00021}}, "undoped_carriers_of_each_sign_per_cm3": {"900 K": 4600000000000000.0}, "fermi_level_below_the_valence_band_top_eV": {"300 K": [-0.11, -0.05, 0.03, 0.17], "600 K": [-0.28, -0.16, -0.03, 0.13], "900 K": [-0.48, -0.3, -0.12, 0.09]}, "conductivity_mass_in_electron_masses": {"300 K": [1.1, 1.1, 1.1, 1.4], "600 K": [1.3, 1.3, 1.3, 1.6], "900 K": [1.6, 1.6, 1.6, 1.9]}, "seebeck_mass_in_electron_masses": {"300 K": [1.8, 1.8, 1.8, 2.5], "600 K": [2.1, 2.2, 2.2, 2.7], "900 K": [2.4, 2.4, 2.4, 2.6]}, "highest_power_factor_over_relaxation_time_1e10_W_per_m_K2_s": {"300 K": 11, "600 K": 33, "900 K": 47}, "doping_at_that_power_factor_per_cm3": {"300 K": 1e+21, "600 K": 1e+21, "900 K": 1e+21}, "seebeck_coefficient_at_that_power_factor_microvolt_per_K": {"300 K": 73, "600 K": 136, "900 K": 177}, "with_a_coefficient_of_at_least_100_microvolt_per_K": {"highest_power_factor_over_relaxation_time_1e10_W_per_m_K2_s": {"300 K": 9.5}, "doping_at_that_power_factor_per_cm3": {"300 K": 3e+20}, "seebeck_coefficient_at_that_power_factor_microvolt_per_K": {"300 K": 117}}, "gap_of_these_bands_eV": 1.76}, "structure": {"cell": {"a": 7.509, "c": 6.402}, "sites": [["Ga", "4d", 0, 0.5, 0.25], ["Te", "2a", 0, 0, 0], ["Se", "8h", 0.1769, 0.3329, 0]], "relaxed_in": "r²SCAN+rVV10", "starting_structure": "a calculated one, made by putting other elements into a structure from the Materials Project or the Crystallography Open Database and relaxing it with the learned potential PET-OMat"}, "ground_state": {"method": "r²SCAN+rVV10", "program": "dft", "energy_above_hull_meV_per_atom": 0, "magnetic_order": "none"}, "notes_on_the_results": {"notes": ["The bands have a gap of 1.76 eV, against a gap of 1.75 eV without spin–orbit coupling.", "Within 0.3 eV of their top, the valence bands have maxima at a point near k = (0, 0, 0.5) (2 valleys) and at the zone-boundary point k = (0.5, 0.5, 0) (2 valleys, 0.24 eV lower). Here k is in the reciprocal axes of the conventional cell. Valleys with a barrier of under 15 meV between them count as one.", "The undoped values hang on the gap, and the coefficient above all on the assumption that electrons and holes have the same relaxation time. At 900 K they hold only for a perfect crystal, since a real one's defects can outnumber so few carriers. At 900 K the coefficient can be tens of μV/K off, since the sums count no state over 18 kT from the Fermi level. At 300 and 600 K the gap is too wide for the sums to give them.", "The highest power factor is sought among the dopings of 10¹⁷ to 10²¹ per cm³ that give the coefficient the carriers' own sign, and leave the Fermi level within 0.5 eV of the gap. At 300, 600 and 900 K it is still rising at one of those limits. At 300 K its coefficient is under 100 μV/K in size, so the carriers' own conduction of heat would leave a poor thermoelectric."]}, "run_times": {"this_property": ["r²SCAN single point, 2 runs (7 atoms): 6 s (45 k-points) and 11 s (6×6×6 k-mesh) on 4 vCPUs (AMD EPYC).", "r²SCAN single point with band energies, 3 runs (7 atoms, 45 k-points): from 6 s to 9 s (both of those: bands at 45 k-points) on 4 vCPUs (AMD EPYC), summing to 24 s.", "r²SCAN+SOC single point with band energies, 3 runs (7 atoms, 45 k-points): from 6 s (bands at 36 k-points) to 29 s (bands at 220 k-points) on 16 vCPUs (AMD EPYC), summing to 58 s.", "r²SCAN+SOC single point with band energies (7 atoms, 45 k-points, bands at 12 k-points): 21 s on 4 vCPUs (Intel Xeon).", "BoltzTraP2, band interpolation and Boltzmann transport (7 atoms, 6 bands, 397 irreducible k-points): 17 s on 4 vCPUs (AMD EPYC).", "BoltzTraP2, band interpolation and search for valleys (7 atoms, 6 bands, 397 irreducible k-points): 14 s on 4 vCPUs (AMD EPYC).", "Together these used 22 vCPU-minutes."]}}